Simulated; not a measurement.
{"material": "amorphous HfAl₂O₅", "defect": "Ni in place of Al", "method": "These results are calculated by density functional theory, in the hybrid HSE06 unless a key names another functional. The film is modelled by 6 periodic cells, with no surface, which were chosen from 8 for a low energy and a wide gap. First the learned potential PET-MAD-S 1.6 quenched them from the melt at about 70 K/ps, with springs to keep hot anions from pairing. r²SCAN then aged each by keeping whichever of over 100 local disturbances lowered it, and r²SCAN+rVV10 relaxed it to zero stress. Plain r²SCAN then relaxed its atoms once more. Each site is a random Al atom of a cell. The film only relaxes about the defect, and isn't melted or annealed with it, so an impurity that was there during growth may be bonded otherwise. Our plane-wave PAW DFT code relaxed each charge at fixed volume and spin, first in r²SCAN (500 eV) from distorted starts and from the neighbouring charges' structures, and then in HSE06 (450 eV) from the best of those, at the k-point (¼, ¼, ¼), with Γ too for the band edges. Spin–orbit coupling and zero-point motion are left out. Charged cells have Kumagai and Oba's correction, and vertical levels that of Gake et al., both in our own code, with the film's dielectric constants from perturbation theory in r²SCAN, at Γ in one to three of its cells.", "known_error": "In our tests, mostly on vacancies, H and main-group guests in oxides and nitrides, a site's thermodynamic level in HSE06 moved by 0.05 eV in VASP at the same structures (root mean square), by 0.2 in a cell four times as large, and by 0.2 with 60% more starts, which moved a mean of six sites by 0.1. Most hardly moved, and a few by 1 eV or more. Those starts moved HSE06's vertical levels by 0.4 eV, and formation energies in both HSE06 and r²SCAN by 0.2, apart from two sites in Si₃N₄. Where we compared them, HSE06's gaps of such cells lay from about 1.5 eV under measured ones (SiO₂ and AlN) to about 1 over (Nb₂O₅), so whether a level near an edge is in a real film's gap isn't settled.", "check_against_measurements": "In HSE06, eleven vertical levels in amorphous oxides were 0.9 eV from measured absorption, photoemission and detrapping energies (root mean square), which misses our bar of 0.6, though an absorption also has the attraction that these leave out. The error in a change was 1.2 eV, against 2.1 for predicting none. HSE06's thermodynamic levels in two silicate glasses failed against redox potentials in melts: under 80% of pairs were in order, and changes were worse than predicting none. A melt compensates each charge and these cells don't, and the errors follow the defect's charge, by about 1 eV for each unit.", "definitions": "A level is the Fermi level at which two relaxed charges are equal in energy, whatever barrier lies between them. A vertical level keeps the atoms of its first charge, and has no attraction between electron and hole. Each method's edges are its own highest filled and lowest empty levels of the same cell with nothing added. They can be tail states, and they and the film's own traps can lie on the miscoordinated atoms that a fast quench leaves. U is the level at which a charge gains an electron less that at which it loses one. It is given only at sites where every carrier is on or beside the defect, and the spin on the Ni changes in both steps with no bond between anions made or broken, so its mean needn't be the difference of the mean levels. A carrier counts as spread if under about half of it lies in a sphere of 15 atoms' volume. So small a cell can't hold a shallow, hydrogen-like state. A state with no unpaired electron is spin-restricted. Each method has its own state of each charge, which is the lowest that it found, except that one with a spread carrier has to be 0.7 eV lower to count, and one with a carrier trapped elsewhere 0.5 eV. Charges that weren't tried can be lower, as the film itself can trap further carriers. A bond is any contact within 0.45 Å of the covalent radii's sum that no third atom bridges at over 80°. Formation energies have the Fermi level at the method's own valence edge, and exchange atoms with fcc Ni and fcc Al. They leave out what the glass itself gained, where undoing the defect shows a gain. If the Ni held all the change, its formal valence would be the charge plus 3. An atom's spin or share is that in its Voronoi cell.", "charges_tried": ["+1", "0", "−1", "−2"], "site": "2 of 6", "place_angstrom": [5.49, 3.4, 0.52], "bonds_of_the_Al_that_was_there_in_r2scan": "O at 1.73, O at 1.74, O at 1.78, O at 1.80 Å", "the_host_cells_atoms_by_number_of_bonds_in_r2scan": {"Al": {"4": 13, "5": 8, "6": 7}, "Hf": {"6": 6, "7": 7, "8": 1}, "O": {"2": 2, "3": 49, "4": 19}}, "structure_before_relaxing_made_from_the_r2scan_host": {"lattice_angstrom": [[10.732, -0.236, -0.228], [-0.23, 10.615, 0.02], [-0.227, 0.023, 10.949]], "positions_angstrom": {"Al1": [4.7, 9.43, 9.65], "Al2": [2.92, 1.14, 8.83], "Al3": [5.31, 6.59, 3.25], "Al4": [2.24, 4.52, 8.93], "Al5": [5.73, 9.26, 7.14], "Al6": [6.22, 8.2, 0.74], "Al7": [2.58, 7.55, 4.81], "Al8": [5.25, 9.54, 4.17], "Al9": [9.05, 7.23, 0.06], "Al10": [7.95, 2.32, 3.15], "Al11": [4.5, 2.11, 3.25], "Al12": [7.86, 7.38, 3.32], "Al13": [5.04, 6.18, 6.59], "Al14": [5.91, 1.43, 9.15], "Al15": [9.43, 2.27, 7.7], "Al16": [-0.6, 1.37, 5.15], "Al17": [4.65, 0.27, 1.13], "Al18": [2.67, 4.89, 3.55], "Al19": [5.08, 3.78, 8.22], "Al20": [10.55, 3.86, 3.59], "Al21": [0.62, 2.43, 10.45], "Al22": [8.09, 4.91, 1.52], "Al23": [1.06, 1.83, 2.57], "Al24": [8.66, 4.99, 9.36], "Al25": [5.43, 4.01, 4.84], "Al26": [6.66, 6.83, 8.88], "Al27": [0.74, 5.28, 6.14], "Hf28": [8.53, -0.19, 9.1], "Hf29": [0.55, 10.45, 7.16], "Hf30": [2.9, 3.01, 6.3], "Hf31": [6.69, 1.67, 5.87], "Hf32": [3.79, 6.57, 0.07], "Hf33": [2.6, 7.97, 8.03], "Hf34": [10.46, 7.96, 4.89], "Hf35": [9.47, 9.7, 1.72], "Hf36": [1.23, 9.52, 10.48], "Hf37": [2.37, 10.08, 3.18], "Hf38": [0.43, 5.35, 0.76], "Hf39": [8.85, 2.06, 0.38], "Hf40": [9.8, 7.6, 8.19], "Hf41": [8.47, 5.2, 6.17], "O42": [7.37, 1.32, 10.04], "O43": [5.61, 3.12, 9.79], "O44": [8.56, 1.0, 2.12], "O45": [9.34, 3.96, -0.15], "O46": [6.26, 10.12, 8.63], "O47": [1.96, 6.53, 0.77], "O48": [9.52, 6.05, 1.44], "O49": [4.96, 7.33, 1.59], "O50": [9.13, 8.64, 3.42], "O51": [10.24, 9.81, 8.72], "O52": [1.07, 6.51, 4.94], "O53": [5.51, 7.72, 10.0], "O54": [2.69, 1.59, 3.19], "O55": [4.2, 3.96, 3.42], "O56": [10.38, 6.22, 6.79], "O57": [1.9, 4.11, 4.96], "O58": [4.45, 4.78, 0.48], "O59": [4.18, 9.16, 7.9], "O60": [0.35, -0.11, 5.1], "O61": [10.02, 4.21, 5.24], "O62": [8.95, 3.92, 7.9], "O63": [4.89, 0.15, 2.99], "O64": [1.16, 4.1, 10.24], "O65": [5.64, 5.45, 8.22], "O66": [8.44, 1.53, 4.71], "O67": [5.61, 9.82, 0.44], "O68": [3.46, 6.46, 3.61], "O69": [-0.24, 8.7, 0.62], "O70": [7.01, 5.95, 2.56], "O71": [1.09, 4.65, 2.64], "O72": [3.33, 3.12, 8.55], "O73": [2.4, 1.25, 7.08], "O74": [1.44, 8.68, 6.45], "O75": [8.18, 8.29, 9.41], "O76": [8.15, 6.2, 7.97], "O77": [7.16, 3.35, 1.19], "O78": [6.3, 2.51, 3.73], "O79": [7.91, 8.2, 1.21], "O80": [7.03, 3.76, 5.82], "O81": [9.57, 8.8, 6.56], "O82": [0.73, 0.12, 2.37], "O83": [0.29, 2.5, 1.15], "O84": [4.73, 2.02, 1.36], "O85": [9.45, 0.06, -0.01], "O86": [5.92, 10.25, 5.67], "O87": [3.42, 6.95, 6.39], "O88": [2.99, 6.09, 9.05], "O89": [5.65, 2.14, 7.56], "O90": [9.93, 6.18, 9.88], "O91": [-0.16, 1.77, 6.82], "O92": [1.49, 4.33, 7.38], "O93": [4.53, 2.18, 5.2], "O94": [6.24, 8.18, 3.67], "O95": [9.89, 1.83, 9.33], "O96": [4.4, 0.63, 9.7], "O97": [8.98, 3.76, 2.75], "O98": [2.82, 10.04, 1.22], "O99": [1.99, 10.06, 8.61], "O100": [8.11, 1.12, 7.39], "O101": [6.15, 7.59, 7.14], "O102": [7.46, 5.95, 10.43], "O103": [1.76, 1.18, 10.21], "O104": [3.13, 8.56, 10.18], "O105": [1.31, 8.53, 3.74], "O106": [0.9, 7.92, 9.18], "O107": [0.13, 2.37, 3.92], "O108": [3.63, 9.02, 4.52], "O109": [5.69, 5.81, 4.9], "O110": [8.69, 6.62, 4.74], "O111": [4.43, 4.34, 6.48], "Ni112": [5.49, 3.4, 0.52]}}, "gap_in_hse06_ev": 5.89, "gap_in_r2scan_ev": 4.81, "levels": [{"charges": "+1/0", "above_valence_edge_in_hse06_ev": 0.6, "below_conduction_edge_in_hse06_ev": 5.29, "above_valence_edge_in_r2scan_ev": 0.33, "notes_on_hse06": ["Here the spin changes on the atoms beside the Ni, and hardly on the Ni itself."]}, {"charges": "0/−1", "above_valence_edge_in_hse06_ev": 1.85, "below_conduction_edge_in_hse06_ev": 4.03, "above_valence_edge_in_r2scan_ev": 1.44}, {"charges": "−1/−2", "above_valence_edge_in_hse06_ev": 4.93, "below_conduction_edge_in_hse06_ev": 0.96, "above_valence_edge_in_r2scan_ev": 3.88}], "vertical_levels": [{"from_charge": "+1", "to_charge": "0", "above_valence_edge_in_hse06_ev": 1.84, "below_conduction_edge_in_hse06_ev": 4.04}, {"from_charge": "0", "to_charge": "−1", "above_valence_edge_in_hse06_ev": 3.53, "below_conduction_edge_in_hse06_ev": 2.35}, {"from_charge": "−1", "to_charge": "0", "above_valence_edge_in_hse06_ev": 0.3, "below_conduction_edge_in_hse06_ev": 5.59}, {"from_charge": "−1", "to_charge": "−2", "above_valence_edge_in_hse06_ev": 6.48, "below_conduction_edge_in_hse06_ev": -0.6, "notes_on_hse06": ["Here it lies within the conduction band."]}, {"from_charge": "−2", "to_charge": "−1", "above_valence_edge_in_hse06_ev": 2.28, "below_conduction_edge_in_hse06_ev": 3.61}], "u_by_charge_in_hse06_ev": {"−1": 3.08}, "states_in_hse06": [{"charge": "+1", "unpaired_electrons": 4, "carriers": "on or beside the defect", "lowest_of_the_charges_tried_at_fermi_levels": "below 0.60 eV", "formation_energy_in_r2scan_ev": 6.23, "correction_included_in_hse06_ev": 0.21, "bonds_of_the_added_Ni": "O at 1.80, O at 1.81, O at 1.81, O at 1.82 Å", "atoms_with_most_spin": [{"atom": "Ni112", "spin": 2.17}, {"atom": "O58", "spin": 1.0, "from_the_added_atom_angstrom": 1.8, "bonds": "Ni at 1.81, Hf at 2.18 Å"}, {"atom": "O43", "spin": 0.23, "from_the_added_atom_angstrom": 1.8, "bonds": "Al at 1.79, Ni at 1.82, Al at 1.85 Å"}, {"atom": "O77", "spin": 0.22, "from_the_added_atom_angstrom": 1.8, "bonds": "Ni at 1.81, Al at 1.84, Hf at 2.27 Å"}], "other_minima": [{"uncorrected_energy_over_this_in_hse06_ev": 0.16, "unpaired_electrons": 2}, {"uncorrected_energy_over_this_in_hse06_ev": 0.67, "unpaired_electrons": 0}], "unpaired_electrons_tried_in_either_method": [0, 2, 4], "starts": {"HSE06": 3, "r²SCAN": 21}, "largest_force_ev_per_angstrom": 0.026, "relaxed_positions_of_atoms_that_moved_over_0.15_angstrom": {"Hf32": [3.7, 6.73, 0.01], "O49": [4.99, 7.17, 1.54], "O58": [4.44, 4.7, 0.31]}}, {"charge": "0", "unpaired_electrons": 3, "carriers": "on or beside the defect", "lowest_of_the_charges_tried_at_fermi_levels": "above 0.60 eV and below 1.85 eV", "formation_energy_in_r2scan_ev": 6.57, "bonds_of_the_added_Ni": "O at 1.76, O at 1.82, O at 1.85, O at 1.91 Å", "atoms_with_most_spin": [{"atom": "Ni112", "spin": 2.16}, {"atom": "O58", "spin": 0.28, "from_the_added_atom_angstrom": 1.8, "bonds": "Ni at 1.76, Hf at 1.97 Å"}, {"atom": "O43", "spin": 0.18, "from_the_added_atom_angstrom": 1.8, "bonds": "Al at 1.78, Ni at 1.82, Al at 1.83 Å"}, {"atom": "O84", "spin": 0.15, "from_the_added_atom_angstrom": 1.8, "bonds": "Al at 1.76, Ni at 1.85, Al at 1.89 Å"}], "other_minima": [{"uncorrected_energy_over_this_in_hse06_ev": 0.41, "unpaired_electrons": 1}], "unpaired_electrons_tried_in_either_method": [1, 3], "starts": {"HSE06": 2, "r²SCAN": 13}, "largest_force_ev_per_angstrom": 0.008}, {"charge": "−1", "unpaired_electrons": 2, "carriers": "on or beside the defect", "lowest_of_the_charges_tried_at_fermi_levels": "above 1.85 eV and below 4.93 eV", "formation_energy_in_r2scan_ev": 8.0, "correction_included_in_hse06_ev": 0.04, "bonds_of_the_added_Ni": "O at 1.91, O at 1.93, O at 1.98, O at 2.12 Å", "atoms_with_most_spin": [{"atom": "Ni112", "spin": 1.77}], "unpaired_electrons_tried_in_either_method": [0, 2], "starts": {"HSE06": 1, "r²SCAN": 15}, "largest_force_ev_per_angstrom": 0.007, "relaxed_positions_of_atoms_that_moved_over_0.15_angstrom": {"Al4": [2.52, 4.51, 9.16], "Al20": [10.67, 3.87, 3.72], "Al22": [8.18, 4.83, 1.68], "Al27": [0.83, 5.3, 6.27], "O42": [7.33, 1.16, 10.15], "O43": [5.93, 3.2, 9.67], "O49": [5.03, 7.05, 1.49], "O58": [3.97, 4.64, -0.24], "O61": [10.12, 4.18, 5.38], "O77": [7.33, 3.22, 1.36], "O88": [2.93, 6.23, 8.94], "O92": [1.69, 4.38, 7.49], "O97": [9.06, 3.82, 2.94]}}, {"charge": "−2", "unpaired_electrons": 1, "carriers": "on or beside the defect", "lowest_of_the_charges_tried_at_fermi_levels": "above 4.93 eV", "formation_energy_in_r2scan_ev": 11.88, "correction_included_in_hse06_ev": 0.36, "bonds_of_the_added_Ni": "O at 1.93, O at 1.94, O at 2.08, Al at 2.50 Å", "atoms_with_most_spin": [{"atom": "Ni112", "spin": 1.08}], "other_minima": [{"uncorrected_energy_over_this_in_hse06_ev": 0.31, "unpaired_electrons": 1}], "unpaired_electrons_tried_in_either_method": [1, 3], "starts": {"HSE06": 2, "r²SCAN": 14}, "largest_force_ev_per_angstrom": 0.038, "relaxed_positions_of_atoms_that_moved_over_0.15_angstrom": {"Al4": [2.6, 4.46, 9.18], "Al6": [6.27, 8.08, 0.64], "Al10": [7.91, 2.44, 3.05], "Al13": [5.02, 6.3, 6.44], "Al14": [5.81, 2.06, 9.39], "Al19": [5.9, 4.03, 7.67], "Al24": [8.34, 4.81, 9.44], "Al26": [6.66, 7.07, 8.63], "Al27": [0.92, 5.25, 6.22], "Hf30": [3.0, 3.02, 6.51], "Hf32": [3.77, 6.6, -0.11], "Hf41": [8.68, 5.19, 6.24], "O42": [7.2, 1.26, 10.05], "O43": [6.78, 3.71, 9.19], "O46": [6.34, 9.88, 8.55], "O49": [5.04, 7.09, 1.44], "O57": [2.04, 4.13, 5.07], "O58": [4.06, 4.65, -0.34], "O60": [0.17, -0.11, 5.15], "O61": [10.18, 4.19, 5.3], "O62": [9.13, 3.95, 7.9], "O65": [5.59, 5.72, 8.05], "O72": [3.35, 2.91, 8.64], "O77": [7.29, 3.19, 1.29], "O78": [6.33, 2.68, 3.81], "O80": [6.98, 3.85, 6.12], "O85": [9.27, -0.02, 0.0], "O88": [2.91, 6.24, 8.91], "O92": [1.74, 4.38, 7.51], "O101": [6.2, 7.7, 6.88], "O102": [7.46, 5.9, 10.73], "Ni112": [5.44, 3.49, 0.39]}}]}